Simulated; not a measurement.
{"formula": "Hf2ON2", "space_group": "P1", "property": "point defect", "of": {"defect": "S on N's site", "site": ["N", "1a", 0.9758, 0.2032, 0.9232]}, "method": {"name": "r²SCAN supercell at one k-point, searched from several starting structures in PBEsol, relaxed in VASP, given its energies by single points in our DFT code, corrected for its size, and set against HSE06's band edges", "program": "VASP 6.6.1 for the supercells' structures, with our DFT code for their energies, our DFT code for the band edges and the permittivity, and pydefect 0.10.1 for the correction", "known_error": "Twenty donors' levels were 0.15 eV from measured ones on average, but the seven deeper than 0.1 eV were 0.4 off and the worst 1.4; formation energies were 0.5 eV off for Schottky and Frenkel pairs, nearly all in halides, and a like calculation of neutral oxygen vacancies was 0.8 eV off. All those tests but the oxygen vacancies' had VASP's energies for the supercells, and not our DFT code's. The cells weren't relaxed again in our DFT code, which would usually change the energies only slightly."}, "notes": ["Charges from +1 to −1 were calculated, in a supercell of 80 atoms whose images lie 10.0 Å apart. There, at one mean-value k-point, away from Γ, VASP relaxed 13 defect structures with PBEsol, and then, with r²SCAN, the best at each charge that the defect held. A relaxation stops, often at its first step in the second functional, once it is predicted to gain under 4 meV more in the first or 8 meV in the second, and that gain is counted. One that runs out of steps may have up to 50 meV left. The size correction (after Kumagai and Oba) uses a static permittivity of 23 to 25 by axis. Of three sites it is on the one that is lowest at a charge of +1, by 0.40 and 0.69 eV in PBEsol. Its other charges were started only there, and on another site its levels may differ. Of the 16 sites that N has, only three were calculated.", "N₂ and O₂ are taken as no richer than at 1000 K and 1 bar, and all else is at 0 K.", "The remaining notes are on the crystal's structure and ground state.", "The gap in r²SCAN is typically 20 to 30% too narrow, by our tests."], "caution": "Some of these results are doubtful; see the notes after them.", "values": {"host_band_gap_eV": 3.17, "stable_charges": [1, 0], "transition_levels": [{"charges": "+1/0", "above_valence_band_eV": 3.15, "below_conduction_band_eV": 0.02, "kind": "shallow donor"}], "formation_energy_with_fermi_level_at_valence_band_top_eV": {"+1": 0.14, "0": 3.29}, "formation_energy_with_fermi_level_in_mid_gap_eV": 1.73, "growth_for_these_energies": {"favours_the_defect": "most", "chemical_potentials_from_elements_at_0_K_eV": {"S": -2.24, "N": -1.5}, "in_equilibrium_with": ["solid Hf₃O₃N₂ from our own calculations", "solid Hf₇N₈ from OQMD", "solid Hf₂N₂S (structure by analogy)"]}}, "structure": {"cell": {"a": 8.689, "b": 8.705, "c": 8.704, "alpha": 109.6, "beta": 109.45, "gamma": 109.24}, "sites": [["Hf", "1a", 0, 0, 0], ["Hf", "1a", 0.0036, 0.509, 0.5024], ["Hf", "1a", 0.0485, 0.2622, 0.7332], ["Hf", "1a", 0.2193, 0.4714, 0.1884], ["Hf", "1a", 0.2426, 0.21, 0.4716], ["Hf", "1a", 0.2614, 0.7278, 0.9696], ["Hf", "1a", 0.2842, 0.9717, 0.7633], ["Hf", "1a", 0.4716, 0.1842, 0.2251], ["Hf", "1a", 0.4976, 0.427, 0.9391], ["Hf", "1a", 0.5028, 0.9376, 0.4332], ["Hf", "1a", 0.5329, 0.755, 0.7152], ["Hf", "1a", 0.7135, 0.4679, 0.6879], ["Hf", "1a", 0.7543, 0.712, 0.4826], ["Hf", "1a", 0.7638, 0.2411, 0.983], ["Hf", "1a", 0.7929, 0.9817, 0.2628], ["Hf", "1a", 0.966, 0.6921, 0.2267], ["O", "1a", 0.2181, 0.737, 0.2147], ["O", "1a", 0.2675, 0.2728, 0.2509], ["O", "1a", 0.4764, 0.4942, 0.7071], ["O", "1a", 0.5198, 0.995, 0.7045], ["O", "1a", 0.7063, 0.6915, 0.2039], ["O", "1a", 0.7351, 0.9845, 0.0087], ["O", "1a", 0.7841, 0.9939, 0.5165], ["O", "1a", 0.9798, 0.4867, 0.7519], ["N", "1a", 0.0088, 0.2545, 0.4631], ["N", "1a", 0.023, 0.7732, 0.5079], ["N", "1a", 0.0232, 0.9498, 0.2317], ["N", "1a", 0.2067, 0.9504, 0.9643], ["N", "1a", 0.2442, 0.1803, 0.7019], ["N", "1a", 0.2885, 0.71, 0.7361], ["N", "1a", 0.2988, 0.4987, 0.9874], ["N", "1a", 0.4777, 0.6789, 0.4401], ["N", "1a", 0.4879, 0.1847, 0.4888], ["N", "1a", 0.5248, 0.9567, 0.2013], ["N", "1a", 0.5279, 0.2348, 0.0209], ["N", "1a", 0.7202, 0.4496, 0.4306], ["N", "1a", 0.7634, 0.4649, 0.9413], ["N", "1a", 0.7921, 0.7531, 0.7483], ["N", "1a", 0.9758, 0.2032, 0.9232], ["N", "1a", 0.9959, 0.4529, 0.2464]], "relaxed_in": "r²SCAN", "starting_structure": "a calculated one from the Materials Project"}, "ground_state": {"method": "r²SCAN", "program": "our DFT code", "energy_above_hull_meV_per_atom": 0, "magnetic_order": "none"}, "notes_on_the_results": {"notes": ["Aligned by the mean electrostatic potential, HSE06's valence-band top lies 0.46 eV below r²SCAN's, and its conduction-band bottom 0.25 eV above r²SCAN's, whose gap is 2.45 eV with the supercell's settings. These values leave out spin–orbit coupling, which hardly changes the ground state's gap. Unless it is said below, a deep level stays put while those edges move, so its depth changes by that edge's shift.", "The formation energies and levels are from single points in our DFT code with r²SCAN, at the same k-point, on the structures that VASP relaxed: the perfect cell's and the defect's at charges of +1 and −1. The elements' energies are our DFT code's too, as the chemical potentials are. The structures, the spins, the orbitals that decide which states count and the band masses are VASP's. So are r²SCAN's own gap and band edges above.", "The level (+1/0) is shallow: no deeper state of its electron was found by a search that began in PBEsol, and a hydrogen-like model with a calculated band mass of 0.65 free-electron masses binds it by roughly 0.015 eV.", "At a charge of +1, it has 4 Hf at 2.36 to 2.62 Å and 2 O at 2.71 to 2.83 Å, where N had 4 Hf at 2.11 to 2.27 Å and 2 O at 2.81 to 2.89 Å, and lies 0.3 Å off the site.", "At a charge of −1 the extra electrons spread widely from each of the search's usual starting structures that settled in PBEsol, whose conduction band lies too low. So four distorted starting structures were relaxed again at a k-point where that band lies 0.54 eV higher. The lowest structure that kept those electrons localised was relaxed in r²SCAN at the usual k-point, and kept them there too.", "With the Fermi level at the valence-band top, the formation energy is 6.63 eV at a charge of −1. By these runs that charge is never stable, and in a larger cell the defect may not keep it.", "Only the nearest neighbours are listed, so longer bonds may be left out. HSE06 often makes so wide a gap too narrow, by a few tenths of an eV or, in the widest, by over 2 eV, so levels may lie further from one edge or both than is given, and one just inside the true gap may be missed. The edges' error also passes into the formation energies of charged states, and of those with a shallow or localised carrier.", "Another form of this crystal is 2 meV per atom lower, so this one may be unstable to a distortion that this supercell can't hold."]}, "run_times": {"this_property": ["Our DFT code, r²SCAN single point (40 atoms, 3×3×3 k-mesh): 23 s on 16 vCPUs (AMD EPYC).", "Our DFT code, HSE06 single point with band energies (40 atoms, 3×3×3 k-mesh, bands at 1 k-point): 13 min on 32 vCPUs (Intel Xeon).", "Our DFT code, r²SCAN single point with band energies (40 atoms, 48 k-points, bands at 4 k-points): 51 s on 16 vCPUs (AMD EPYC).", "Our DFT code, r²SCAN DFPT Γ-point phonons, permittivity and Born charges with their ground state (40 atoms, 3×3×3 k-mesh, further k-points of its own for the field's response): 11 min on 16 vCPUs (AMD EPYC).", "pydefect, finite-size charge corrections, 13 runs: 2 to 3 s each on 4 vCPUs, summing to 30 s.", "Our DFT code, r²SCAN single point, 3 runs (80 atoms, 1 k-point): from 28 s to 2.3 min (both of those: charged cell) on 4 vCPUs (Intel Xeon), summing to 3.4 min.", "Its runs, timed or not, include those on the perfect crystal, and any on an element, but not those behind its hull of competing phases."]}}